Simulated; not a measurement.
{"formula": "BaCa2Ge3O9", "space_group": "P-1", "property": "electronic permittivity and Born charges", "method": {"name": "HSE06 perturbation theory, with the ions held, on the structure from r²SCAN", "program": "dft", "known_error": "In our tests of HSE06 on 19 crystals without moments, the electronic permittivity was typically 2% from the measured one, and at worst 35% too low."}, "notes": ["The indices and the reflectance, at normal incidence, hold well below the gap and above the vibrations, and the polarisability is by Clausius and Mossotti's relation. A single permittivity is a mean over directions, and the single index and the reflectance follow from the mean electronic permittivity. The principal indices are listed lowest first, and the birefringence is their spread.", "Tensors have x along a and y in the plane of a and b, and a Born tensor is that of the atom at its site's listed position, with a row for each direction of the field. An element's sites are numbered in the structure's order.", "The structure's stability wasn't tested in HSE06.", "The remaining notes are on the crystal's structure and ground state.", "The gap in r²SCAN is typically 20 to 30% too narrow, by our tests."], "structure": {"cell": {"a": 6.88, "b": 6.931, "c": 9.813, "alpha": 87.72, "beta": 69.62, "gamma": 78.17}, "sites": [["Ba", "2i", 0.1725, 0.4528, 0.1478], ["Ca", "2i", 0.2175, 0.9437, 0.8264], ["Ca", "2i", 0.2884, 0.2105, 0.4818], ["Ge", "2i", 0.2163, 0.736, 0.4865], ["Ge", "2i", 0.2977, 0.944, 0.1855], ["Ge", "2i", 0.3759, 0.4141, 0.7723], ["O", "2i", 0.0018, 0.6535, 0.599], ["O", "2i", 0.1223, 0.865, 0.3514], ["O", "2i", 0.1533, 0.0242, 0.0751], ["O", "2i", 0.208, 0.6139, 0.8775], ["O", "2i", 0.2344, 0.2644, 0.7273], ["O", "2i", 0.3386, 0.8766, 0.5592], ["O", "2i", 0.4082, 0.5266, 0.3786], ["O", "2i", 0.4196, 0.1157, 0.2275], ["O", "2i", 0.4823, 0.714, 0.1142]], "relaxed_in": "r²SCAN", "starting_structure": "a guess, made by putting other elements into another crystal's structure, and relaxing or resizing it with learned potentials"}, "values": {"electronic_permittivity": 3.02, "refractive_index": 1.74, "principal_refractive_indices": [1.723, 1.74, 1.753], "birefringence": 0.03, "reflectance_below_the_gap": 0.073, "electronic_polarisability_Å3_per_formula_unit": 20.6, "electronic_permittivity_tensor": [[3.04, -0.02, -0.03], [-0.02, 2.98, -0.02], [-0.03, -0.02, 3.04]], "born_charges_e": [{"site": "Ba", "mean": 2.72, "tensor": [[2.58, 0.03, -0.3], [-0.07, 2.52, -0.17], [-0.15, -0.24, 3.07]]}, {"site": "Ca1", "mean": 2.5, "tensor": [[2.59, 0.1, -0.04], [0.1, 2.45, -0.12], [0.04, 0.05, 2.47]]}, {"site": "Ca2", "mean": 2.44, "tensor": [[2.58, -0.02, 0.29], [0.04, 2.43, 0.09], [0.1, -0.01, 2.31]]}, {"site": "Ge1", "mean": 3.06, "tensor": [[3.02, -0.05, -0.2], [-0.03, 2.88, 0], [-0.07, 0.11, 3.27]]}, {"site": "Ge2", "mean": 3.05, "tensor": [[2.81, -0.34, 0.07], [0, 3.28, -0.14], [-0.01, -0.22, 3.05]]}, {"site": "Ge3", "mean": 2.96, "tensor": [[3.17, -0.14, -0.09], [-0.38, 2.78, 0.02], [-0.22, 0.09, 2.94]]}, {"site": "O1", "mean": -1.89, "tensor": [[-1.96, -0.08, 0.39], [-0.12, -1.53, 0.34], [0.48, 0.39, -2.17]]}, {"site": "O2", "mean": -1.85, "tensor": [[-1.56, 0.08, 0.05], [0.06, -1.62, 0.55], [0.03, 0.54, -2.37]]}, {"site": "O3", "mean": -1.87, "tensor": [[-2.05, 0.16, -0.28], [0.2, -1.57, 0.11], [-0.4, 0.06, -1.99]]}, {"site": "O4", "mean": -1.88, "tensor": [[-1.68, 0.11, 0.12], [0.18, -2.1, -0.13], [0.04, -0.11, -1.85]]}, {"site": "O5", "mean": -1.81, "tensor": [[-1.92, -0.29, -0.18], [-0.11, -1.86, -0.12], [-0.13, -0.14, -1.65]]}, {"site": "O6", "mean": -1.82, "tensor": [[-1.98, -0.23, -0.21], [-0.22, -1.78, -0.11], [-0.27, -0.17, -1.69]]}, {"site": "O7", "mean": -1.87, "tensor": [[-1.73, 0.09, 0.59], [0.06, -1.81, -0.15], [0.62, -0.17, -2.07]]}, {"site": "O8", "mean": -1.85, "tensor": [[-2.01, -0.05, -0.16], [-0.28, -1.9, -0.13], [-0.05, -0.07, -1.63]]}, {"site": "O9", "mean": -1.9, "tensor": [[-1.86, 0.62, -0.05], [0.56, -2.17, -0.02], [-0.01, -0.1, -1.68]]}]}, "ground_state": {"method": "r²SCAN", "program": "dft", "energy_above_hull_meV_per_atom": 0, "magnetic_order": "none"}, "run_times": {"this_property": ["HSE06 single point (30 atoms, 12 k-points): 57 s on 16 vCPUs (Intel Xeon).", "HSE06 DFPT permittivity and Born charges with their ground state (30 atoms, 12 k-points, further k-points of its own for the field's response): 2.7 min on 32 vCPUs (Intel Xeon).", "Together these used 1.7 vCPU-hours."]}}